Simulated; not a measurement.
{"formula": "NaLaCr2O8", "space_group": "I-4m2", "property": "refractive index and optical absorption", "method": {"name": "r²SCAN by independent particles, moved to HSE06's gap, without excitons, local fields, phonons or spin–orbit coupling", "program": "dft", "known_error": "In our tests on 54 crystals with direct gaps over 1.2 eV, it missed the refractive index measured below the gap by 3% on average, while Abbe numbers were about a quarter too high, and absorption near the edge was often only half the measured."}, "notes": ["r²SCAN misplaces the f levels of La, so the transitions from or to them are unreliable.", "The chromate ion also absorbs light below this gap, by an excitation within the ion, so the gap is no edge of absorption. The onsets and the Abbe number are then too high, and the index too low.", "The onsets share the error of HSE06's gap. We have no test on chromates, and in our tests on 35 oxides of other early transition metals with wide gaps, HSE06 lay 1.0 eV above the measured edge of absorption on average.", "The remaining notes are on the crystal's structure and ground state.", "In a chromate or an alkali metal's vanadate, the gap in r²SCAN can be too wide, as four were by 15 to 23% in our tests."], "values": {"refractive_index_at_long_wavelengths": 2.05, "electronic_permittivity": 4.18, "refractive_index_at_589_nm": 2.13, "refractive_index_at_589_nm_by_polarisation": {"across c": 2.08, "along c": 2.22}, "birefringence_at_long_wavelengths": 0.121, "birefringence_at_589_nm": 0.132, "abbe_number": 17, "onset_of_direct_absorption_at_1_per_μm_eV": 3.84, "onset_above_band_gap_eV": 0.15, "onset_of_direct_absorption_at_10_per_μm_eV": 4.25, "direct_absorption_at_589_nm_per_μm": 0, "efficiency_of_an_ideal_solar_cell_0.5_μm_thick_by_direct_absorption_percent": 0.2}, "structure": {"cell": {"a": 7.375, "c": 6.416}, "sites": [["Na", "2a", 0, 0, 0], ["La", "2c", 0, 0.5, 0.25], ["Cr", "2b", 0, 0, 0.5], ["Cr", "2d", 0, 0.5, 0.75], ["O", "8i", 0.1785, 0, 0.6519], ["O", "8i", 0.3253, 0, 0.0914]], "relaxed_in": "r²SCAN", "starting_structure": "a calculated one from the Alexandria database"}, "ground_state": {"method": "r²SCAN", "program": "dft", "energy_above_hull_meV_per_atom": 0, "magnetic_order": "none"}, "notes_on_the_results": {"notes": ["Every transition is moved up by 1.07 eV, which makes the least direct gap 3.70 eV, as in HSE06. That is also its band gap.", "The transition across r²SCAN's least direct gap, at Γ, is forbidden or nearly so: its Kane energy 2|p|²/m is under 0.01 eV. The first transition at that point whose mean Kane energy is 1 eV or more lies 2.32 eV higher.", "Some polarisation reaches 1 per μm at 3.83 eV, and at 4.07 eV all of them do, a spread of 0.24 eV. By axis, it is first reached at 3.83 eV across c and 4.07 eV along c.", "Up to 11 eV, the mean ε₂, smoothed by 0.1 eV, has peaks of 7.8 at 4.7 eV, 4.4 at 6.7 eV, 6.2 at 7.7 eV and 3.2 at 9.6 eV."]}, "run_times": {"this_property": ["HSE06 single point with band energies (12 atoms, 45 k-points, bands at 4 k-points): 16 s on 16 vCPUs (AMD EPYC).", "r²SCAN single point with independent-particle optics (12 atoms, 5×5×5 k-mesh, 108 bands, k·p interpolation between the k-points): 65 s on 4 vCPUs (Intel Xeon).", "r²SCAN single point with independent-particle optics (12 atoms, 5×5×5 k-mesh, 1 k-point for the optics, 42 empty bands): 22 s on 4 vCPUs (Intel Xeon).", "Together these used 10 vCPU-minutes."]}}